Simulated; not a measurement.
{"formula": "Ba6MgIn5", "space_group": "Cmmm", "property": "magnetic ground state among collinear orders", "method": {"name": "r²SCAN", "program": "dft", "known_error": "On metals with no moment on V to Ni or in an f shell in our tests, it told rightly whether a magnet has a net moment or is an antiferromagnet in 4 of 7, gave moments to 7 of 18 that have no magnetic order, and made weak magnets' moments several times too large. Its competing phases and elements may have used any of our builds. Put on one zero, their energies agreed within 0.13 meV per atom in nine of ten, but about one magnetic run in fifty ended in another state."}, "notes": ["The moments are spins alone, and a site's is that within a sphere whose radius is about 0.4 of its atom's shortest bond.", "A label such as In1 counts that element's sites, in the structure's order."], "caution": "Some of these results are doubtful; see the notes after them.", "structure": {"cell": {"a": 6.065, "b": 18.212, "c": 8.572}, "sites": [["Ba", "4k", 0, 0, 0.2554], ["Ba", "8n", 0, 0.3306, 0.251], ["Mg", "2b", 0.5, 0, 0], ["In", "2c", 0.5, 0, 0.5], ["In", "4i", 0, 0.161, 0], ["In", "4j", 0, 0.1649, 0.5]], "relaxed_in": "r²SCAN", "starting_structure": "a calculated one from the Alexandria database"}, "values": {"magnetic_order": "antiferromagnetic", "kind_of_order_is_decided_in_this_method": true, "net_moment_μB_per_formula_unit": 0.0, "site_moments_μB": {"Mg": [0.08, -0.08], "In1": [0.25, -0.25], "In2": [0.28, -0.28], "In3": [0.35, -0.35]}, "list_of_orders": [{"order": "the ground state's order (spins opposed in all of the In1–In3 pairs at 4.25 Å)", "energy_meV_per_magnetic_atom": -7.8}, {"order": "no moments", "energy_meV_per_magnetic_atom": 0}]}, "ground_state": {"method": "r²SCAN", "program": "dft", "energy_above_hull_meV_per_atom": 61}, "notes_on_the_results": {"notes": ["By their coarse meshes of k-points, the list's energies can be several meV off.", "Spins are opposed in all of the In1–In3 pairs at 4.27 Å and in all of the In2–In3 pairs at 4.29 Å. The spins form alternating (101) layers, 2.5 Å apart. Only some starts reach its moments, and DFT often gives such a metal moments that the real one lacks, so this one's may not be real.", "This is the lowest state found from 13 collinear starts. The list's distances and energies, per In, are from rougher runs with fewer k-points, on the structure relaxed from parallel spins. With the two compared states relaxed and with the full k-points, this state lies 7.7 meV per In below the state without moments."]}}